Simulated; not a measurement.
{"formula": "La5Ru2In", "space_group": "I4/mcm", "property": "optical response and colour of a metal", "method": {"name": "r²SCAN", "program": "dft", "known_error": "In our tests on 21 metals, its reflectance near 633 nm missed the measured one by 4 percentage points in the median, but by 19 to 28 in copper, TiN and AuAl₂, and in an earlier test by 38 in VN."}, "notes": ["The spectrum is that of independent particles, without local fields or spin–orbit coupling. The free electrons' damping isn't calculated, but taken as 0.1 eV. The transitions between bands are smeared by 0.1 eV, and their lifetimes, which would smooth peaks and dips, are left out.", "A reflectance is a flat surface's at normal incidence, and the colour is that of its mirror reflection in daylight. They and ε are means over polarisations. The film is free-standing and has that mean ε, and the sunlight is AM1.5G. The sphere is far smaller than the wavelength, and a value for a range is a mean over photon energy.", "r²SCAN misplaces the f levels of La, so the transitions from or to them are unreliable.", "The lowest plasmon is taken as the first energy at which ε₁ rises through zero with an ε₂ under 2, or under 5 if that zero is sharp. The strongest peak of energy loss can lie far higher. Over 8 eV ε₁ often grazes zero, so the plasmon can be many eV wide, and another zero could have counted. Its energy hasn't been tested against measurement."], "structure": {"cell": {"a": 7.992, "c": 14.648}, "sites": [["La", "4c", 0, 0, 0], ["La", "16l", 0.1656, 0.6656, 0.1274], ["Ru", "8h", 0.3569, 0.8569, 0], ["In", "4a", 0, 0, 0.25]], "relaxed_in": "r²SCAN", "starting_structure": "a calculated one from the Alexandria database"}, "values": {"unscreened_plasma_energy_of_free_electrons_eV": 2.36, "least_unscreened_plasma_energy_over_polarisations_eV": 1.95, "polarisation_of_plasmon_and_onset": "across c", "lowest_plasmon_eV": 11.09, "interband_onset_eV": null, "reflectance_percent": {"450 nm": 57, "550 nm": 60, "633 nm": 63, "650 nm": 63}, "permittivity_at_633_nm": {"ε1": -7.1, "ε2": 26}, "interband_ε2": {"0.5 eV": 67, "0.75 eV": 54, "1 eV": 43, "1.25 eV": 39, "1.5 eV": 32, "2 eV": 25, "3 eV": 14, "5 eV": 5.3}, "plasmonic_quality_−ε1/ε2_at_633_nm": 0.27, "colour_CIELAB": {"L*": 82, "a*": 1, "b*": 4, "C*": 4}, "sunlight_absorbed_by_an_opaque_piece_percent": 38, "daylight_through_a_10_nm_film_percent": 20, "width_of_hyperbolic_range_eV": 0.0, "absorption_of_a_small_sphere_in_water_um2_per_um3": {"400 to 700 nm": 15, "700 to 1350 nm": 4.0}, "mean_interband_ε2_from_800_to_2500_nm": 46}, "ground_state": {"method": "r²SCAN", "program": "dft", "energy_above_hull_meV_per_atom": 38, "magnetic_order": "none"}, "notes_on_the_results": {"notes": ["The free electrons' plasma energy is 2.36 eV (2.5 across c and 2.0 along c). The plasmon is given for light polarised across c, where the crystal conducts best. With the transitions between bands, the lowest plasmon lies at 11.09 eV, where that polarisation's ε₁ rises through zero and ε₂, with the free electrons' part, is 0.63.", "For light polarised across c, the ε₂ of the transitions between bands is already over 1 at 0.3 eV, the lowest energy that is looked at, so no onset is given. A clear window, in which it stays under 1 just above the plasmon, is looked for only where the plasmon lies under 5 eV.", "The absorption of a small sphere of it in water has no strong, clear peak between 0.5 and 5 eV, but rises to 101 μm² per μm³ by 5 eV. The sphere's plasmon needs ε₁ near −3.5 and a small ε₂.", "From 0.48 eV to 1.77 eV, ε₁ is negative for one polarisation and positive for another. But to count as hyperbolic it has to be larger in size than ε₂ in both, and no such range is 0.05 eV wide. Within that stretch it comes nearest at 1.60 eV, where ε is −4.9 + 31i across c and 6.6 + 32i along c."]}, "run_times": {"this_property": ["r²SCAN single point with independent-particle optics (16 atoms, 147 k-points, 369 bands, k·p interpolation between the k-points): 7.0 min on 4 vCPUs (AMD EPYC)."]}}